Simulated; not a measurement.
{"formula": "BaAlSn2", "space_group": "Cmcm", "property": "plasma frequency and Fermi velocity", "method": {"name": "r²SCAN", "program": "The DFT code and BoltzTraP2 26.3.1", "known_error": "In our tests on 28 metals, its plasma frequencies missed the measured ones by 13% in the median and were mostly too high, most of all in the magnets Fe and FeSn, at 1.7 and 2.6 times the measured."}, "notes": ["BoltzTraP2 interpolated the bands from 2651 irreducible k-points. The sums over the Fermi surface are at 300 K, without spin–orbit coupling. The plasma frequency is Drude's, unscreened. All electrons are taken to have one mean free path λ, which isn't calculated. Correlations that make electrons heavier are left out."], "values": {"plasma_frequency_eV": 4.52, "rms_fermi_velocity_1e5_m_per_s": 8.02, "resistivity_times_mean_free_path_1e-16_ohm_m2": 22.6, "lowest_plasma_frequency_eV": 1.17, "highest_plasma_frequency_eV": 5.85, "resistivity_times_mean_free_path_along_best_axis_1e-16_ohm_m2": 13.3, "resistivity_times_mean_free_path_along_worst_axis_1e-16_ohm_m2": 167}, "structure": {"cell": {"a": 5.19, "b": 18.678, "c": 5.04}, "sites": [["Ba", "4c", 0, 0.104, 0.25], ["Al", "4c", 0, 0.3175, 0.25], ["Sn", "4c", 0, 0.4622, 0.25], ["Sn", "4c", 0, 0.7502, 0.25]], "relaxed_in": "r²SCAN", "starting_structure": "a calculated one from the Alexandria database"}, "ground_state": {"method": "r²SCAN", "program": "dft", "energy_above_hull_meV_per_atom": 47, "magnetic_order": "none"}, "notes_on_the_results": {"notes": ["The plasma frequency is 5.85 eV along c, 5.07 along a and 1.17 along b, with a root mean square of 4.52. On their own k-mesh, these sums have 0.37 states per eV and atom at the Fermi level.", "The resistivity times λ is 13.3 × 10⁻¹⁶ Ω m² along c, 19.4 along a and 167 along b, with a harmonic mean of 22.6."]}, "run_times": {"this_property": ["r²SCAN single point with band energies (8 atoms, 224 k-points, bands at 65 k-points): 20 s on 4 vCPUs (AMD EPYC).", "r²SCAN single point with band energies, 8 runs (8 atoms, 224 k-points): from 11 s (bands at 170 k-points) to 58 s (bands at 2,651 k-points) on 16 vCPUs (AMD EPYC), summing to 3.4 min.", "BoltzTraP2, band interpolation and Boltzmann transport, 5 runs (8 atoms, 5 bands): from 5 s (65 irreducible k-points) to 39 s (2,651 irreducible k-points) on 4 vCPUs (Intel Xeon), summing to 67 s.", "Together these used 60 vCPU-minutes."]}}